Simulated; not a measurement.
{"material": "RhGe on InAlAs₂(001)", "family": "semiconductors under one contact", "design": {"semiconductor": "InAlAs2", "face": "(001)", "contact": "RhGe"}, "name": "RhGe on InAlAs₂(001)", "semiconductor": "InAlAs2", "semiconductor_face": "(001)", "contact": "RhGe", "contact_structure": "MnP type", "contact_space_group": "Pnma", "spin": "none, so any magnetic order is left out", "terminating_element": null, "segregated_element": null, "method": "Periodic cells of alternating semiconductor and contact, each with two interfaces and its own orientation of the contact, which takes the strain. The learned potential PET-MAD chose each cell's endings and arrangement. Our DFT code then relaxed all but the semiconductor's middle in r²SCAN (PAW, 480 eV). A barrier joins r²SCAN's Fermi level to the bulk's HSE06 band edges through the electrostatic potential in that middle, with spin–orbit coupling in the valence edge. It and the interface energy are means of the cell's two interfaces. The interface energy is against the bulk semiconductor and the strained contact, whose strain energy is the learned potential's, at the chemical potentials given, which are in the middle of any range that is left free, and against the pure element for any added atoms. That with no reservoir has each cell at the potentials that favour it least, of those that the two crystals allow with the difference between the two mixed elements held as given. A relaxation has settled once its forces are under 0.12 eV/Å and the next step promises under 0.03 eV, or once they are under 0.35 eV/Å and two steps have gained under 0.03 eV.", "check_against_measurements": {"summary": "The calculated electron barriers were compared with 84 published values, for cleanly laid metals and a few silicides on 16 semiconductors, and their difference between two semiconductors under one contact was 0.42 eV off (root mean square), or 0.38 eV without two partly finished cases. Diamond, SiC, GaN and ZnO were then set aside, as their barriers had been 0.6 to 1.2 eV off in separate checks of changing the contact, and on the other eleven it was 0.30 eV off, against 0.58 eV for predicting none, with barriers that were 0.16 eV too low on average, and nearly 0.4 eV on ZnS, ZnTe and CdTe. The difference between two contacts on one III–V crystal was worse than predicting none, and so was that between two nitrides or other such compounds on Si or Ge. On Ge, counting a later comparison, six of the seven contacts that were calculated under 0.35 eV measure 0.49 to 0.60. The ordered alloys, InAs, GaSb, AlSb, AlP, BP, BAs, BeTe, CdSe, the polar faces of CdS, compound contacts on any of these but Si and Ge, hole barriers, interface energies and the effect of changing the face are unchecked.", "properties": {"electron barrier": {"bar": "missed, with an error in a change of 0.42 eV, against a bar of 0.40 and 1.50 for predicting no change, once two partly finished cases are counted", "least_change_taken_as_resolved": "0.45 eV"}}, "failed": {"a barrier's change between two contacts on one III–V crystal": "an error in a change of 0.22 eV, against a bar of 0.40 and 0.17 for predicting no change", "a barrier's change between two nitrides or other such compounds on Si or Ge": "an error in a change of 0.36 eV, against a bar of 0.40 and 0.26 for predicting no change"}}, "notes": ["arsenic's chemical potential is against its layers as r²SCAN relaxed them, which lie much further apart than in grey arsenic", "every interface is clean and at 0 K; the search lets the outer 3 to 4 Å of each crystal mix, which for a reactive metal can take up most or all of the contact, as that may be only 11 Å thick", "the search is short and can miss the lowest arrangement, and the barriers have no image lowering or band bending", "the k-mesh is shifted to leave out the zone's centre, so states at a band's very edge aren't sampled; a negative barrier means that the Fermi level lies in the band, and its size is rough", "VASP supplied the band edges' small steps from the k-mesh to the true extrema, and the spin–orbit shift", "the two mixed elements' chemical potentials differ as the energies of formation of InAs and AlAs do, or as nearly as the contact allows", "InAlAs₂ is an ordered crystal, which stands for the alloy with equal parts"], "caution": "Some of these results are doubtful; see the notes after them.", "electron_barrier_eV": 0.68, "hole_barrier_eV": 0.68, "hse06_band_gap_eV": 1.36, "interface_energy_J_per_m2": 0.95, "interface_energy_with_no_reservoir_J_per_m2": 1.44, "values_are": "means over the cells", "cells_without_a_result": 0, "barrier_standard_error_eV": 0.07, "barrier_standard_error_is": "from the 0.14 eV by which such a contact's cells usually scatter", "chemical_potentials_against_the_elements_eV": {"In": -0.37, "Al": -0.85, "As": -0.37, "Rh": -0.56, "Ge": -0.56}, "cells": [{"contact_face": "(110)", "contact_strains_percent": [2.3, 0.1], "area_angstrom2": 86.3, "formula": "Al21As42Ge35In20Rh41", "electron_barrier_eV": 0.64, "hole_barrier_eV": 0.72, "interface_energy_J_per_m2": 0.94, "k_mesh": [4, 4, 1], "largest_force_eV_per_angstrom": 0.107, "relaxation_settled": true, "thickest_mixed_layer_angstrom": 2.1, "contact_atoms": 76, "contact_atoms_over_3.6_angstrom_from_the_semiconductors": 41, "structure_from_the_learned_potential": {"lattice_angstrom": [[4.156, 8.311, 0.0], [-8.311, 4.156, 0.0], [1.954, 0.06, 37.535]], "species": ["Rh", "Rh", "Rh", "Rh", "Ge", "Ge", "Ge", "Ge", "Rh", "Rh", "Rh", "Rh", "Ge", "Ge", "Ge", "Ge", "Rh", "Rh", "Rh", "Rh", "As", "As", "Al", "As", "In", "In", "In", "In", "In", "As", "As", "As", "As", "As", "Al", "Al", "Al", "Al", "Al", "As", "As", "As", "As", "As", "In", "In", "In", "In", "In", "As", "As", "As", "As", "As", "Al", "Al", "Al", "Al", "Al", "As", "As", "As", "As", "As", "In", "In", "In", "In", "In", "As", "As", "As", "As", "As", "Al", "Al", "Al", "Al", "Al", "As", "As", "As", "As", "As", "In", "In", "In", "In", "In", "As", "As", "As", "As", "As", "Al", "Al", "Al", "Al", "Rh", "Al", "As", "As", "As", "Rh", "Rh", "Rh", "Rh", "Ge", "Ge", "Ge", "As", "Rh", "Rh", "Rh", "Rh", "Ge", "Ge", "Ge", "Ge", "Rh", "Rh", "Rh", "Rh", "Ge", "Ge", "Ge", "Ge", "Rh", "Rh", "Rh", "Rh", "Ge", "Ge", "Ge", "Ge", "Rh", "Rh", "Rh", "Rh", "Ge", "Ge", "Ge", "Ge", "Rh", "Rh", "Rh", "Rh", "Ge", "Ge", "Ge", "Ge", "Rh", "Rh", "Rh", "Rh", "Ge", "Ge", "Ge", "Ge"], "cartesian_positions_angstrom": [[-4.06, 11.798, -15.37], [0.101, 9.705, -15.341], [-6.12, 7.629, -15.3], [-1.968, 5.551, -15.273], [-6.339, 5.122, -14.861], [-0.029, 7.26, -14.708], [-2.026, 10.587, -14.493], [0.027, 4.374, -14.478], [2.019, 6.082, -14.015], [-0.157, 1.897, -14.004], [-2.193, 8.119, -13.957], [-4.278, 3.913, -13.937], [-2.689, 2.028, -13.33], [-4.795, 8.339, -13.23], [-3.169, 5.946, -13.074], [3.311, 8.018, -13.04], [-5.692, 6.115, -12.71], [-3.472, 10.338, -12.614], [-1.566, 4.093, -12.459], [0.884, 8.107, -12.334], [0.664, 5.538, -12.031], [-5.862, 3.756, -12.015], [0.575, 3.027, -11.932], [-1.504, 8.317, -11.634], [-2.3, 2.144, -10.514], [-1.979, 5.921, -10.365], [1.896, 7.036, -10.083], [-5.96, 6.05, -10.093], [-2.1, 10.338, -10.043], [-0.028, 2.052, -8.831], [-4.283, 10.441, -8.653], [-4.105, 2.1, -8.551], [-3.949, 6.186, -8.543], [-0.066, 6.231, -8.515], [-4.116, 4.143, -7.177], [-4.186, 8.327, -7.274], [0.006, 0.056, -7.297], [0.029, 4.094, -7.321], [-0.034, 8.31, -7.209], [-6.241, 4.164, -5.914], [-6.241, 8.288, -5.923], [2.086, 8.318, -5.917], [-2.015, 4.137, -5.897], [-2.122, 8.34, -5.902], [-2.078, 10.389, -4.298], [-6.233, 6.233, -4.298], [2.078, 6.233, -4.298], [-2.078, 2.078, -4.298], [-2.078, 6.233, -4.298], [-4.156, 2.078, -2.695], [-4.156, 6.233, -2.695], [-4.156, 10.389, -2.695], [0.0, 2.078, -2.695], [0.0, 6.233, -2.695], [-4.156, 4.156, -1.348], [-4.156, 8.311, -1.348], [0.0, 0.0, -1.348], [0.0, 4.156, -1.348], [0.0, 8.311, -1.348], [-6.233, 4.156, 0.0], [-6.233, 8.311, 0.0], [2.078, 8.311, 0.0], [-2.078, 4.156, 0.0], [-2.078, 8.311, 0.0], [-2.078, 10.389, 1.603], [-6.233, 6.233, 1.603], [2.078, 6.233, 1.603], [-2.078, 2.078, 1.603], [-2.078, 6.233, 1.603], [-4.156, 2.078, 3.206], [-4.156, 6.233, 3.206], [-4.156, 10.389, 3.206], [0.0, 2.078, 3.206], [0.0, 6.233, 3.206], [-4.156, 4.156, 4.554], [-4.156, 8.311, 4.554], [0.0, 0.0, 4.554], [0.0, 4.156, 4.554], [0.0, 8.311, 4.554], [-6.22, 4.213, 5.929], [-6.205, 8.356, 5.923], [2.076, 8.272, 5.92], [-2.106, 4.079, 5.872], [-2.088, 8.334, 5.9], [-2.182, 6.185, 7.398], [-2.073, 10.432, 7.493], [-2.088, 2.027, 7.524], [-6.277, 6.312, 7.543], [2.185, 6.246, 7.609], [-0.099, 5.945, 8.948], [-0.036, 10.183, 9.131], [-0.041, 2.158, 9.122], [-4.004, 10.554, 9.241], [-4.132, 6.235, 9.212], [-0.415, 8.003, 10.123], [-4.006, 8.392, 10.466], [-8.083, 4.437, 10.641], [-0.374, 4.142, 10.633], [-2.259, 6.646, 11.13], [-4.384, 5.074, 11.465], [2.142, 7.73, 11.551], [-4.1, 2.333, 11.674], [1.93, 4.064, 11.654], [-4.578, 10.074, 12.354], [-2.19, 3.887, 12.356], [-6.59, 5.814, 12.427], [-0.08, 8.178, 12.492], [-2.741, 8.278, 12.837], [-0.774, 1.985, 12.863], [-0.986, 5.891, 13.126], [-7.352, 3.674, 13.188], [-3.621, 6.011, 13.728], [-1.613, 10.245, 13.737], [0.522, 3.938, 13.802], [2.603, 8.087, 13.9], [-3.8, 3.586, 14.297], [2.384, 5.578, 14.317], [-5.745, 6.892, 14.551], [0.468, 9.09, 14.692], [-3.86, 8.581, 15.096], [-5.948, 4.43, 15.154], [-1.777, 2.381, 15.155], [0.29, 6.536, 15.158], [-2.229, 6.702, 15.667], [-0.127, 0.475, 15.761], [-2.673, 10.548, 16.018], [-0.597, 4.362, 16.024], [-1.049, 8.671, 16.583], [1.034, 2.464, 16.554], [-3.128, 4.538, 16.547], [3.109, 6.599, 16.562], [-3.267, 2.038, 17.142], [-5.355, 8.258, 17.099], [-5.262, 5.408, 17.412], [0.975, 7.482, 17.44], [-5.417, 2.906, 17.968], [0.82, 4.99, 17.978], [-3.344, 7.064, 17.963], [-1.259, 0.823, 18.013], [-1.719, 5.171, 18.514], [-3.787, 11.402, 18.529], [-2.163, 9.04, 18.832], [-0.079, 2.824, 18.833], [-0.542, 7.146, 19.389], [-6.764, 5.079, 19.376], [-2.605, 3.002, 19.382], [-4.697, 9.238, 19.363], [1.378, 8.803, 19.952], [-4.843, 6.744, 19.934], [-4.745, 3.872, 20.215], [1.475, 5.963, 20.261], [-0.751, 9.678, 20.796], [1.33, 3.471, 20.782], [-2.82, 5.537, 20.782], [3.398, 7.605, 20.794], [-1.201, 3.643, 21.348], [-3.274, 9.851, 21.312], [-1.67, 7.518, 21.665], [0.397, 1.289, 21.633]]}, "structure_relaxed_in_r2scan": {"lattice_angstrom": [[4.156, 8.311, 0.0], [-8.311, 4.156, 0.0], [1.985, -0.015, 37.546]], "species": ["Rh", "Rh", "Rh", "Rh", "Ge", "Ge", "Ge", "Ge", "Rh", "Rh", "Rh", "Rh", "Ge", "Ge", "Ge", "Ge", "Rh", "Rh", "Rh", "Rh", "As", "As", "Al", "As", "In", "In", "In", "In", "In", "As", "As", "As", "As", "As", "Al", "Al", "Al", "Al", "Al", "As", "As", "As", "As", "As", "In", "In", "In", "In", "In", "As", "As", "As", "As", "As", "Al", "Al", "Al", "Al", "Al", "As", "As", "As", "As", "As", "In", "In", "In", "In", "In", "As", "As", "As", "As", "As", "Al", "Al", "Al", "Al", "Al", "As", "As", "As", "As", "As", "In", "In", "In", "In", "In", "As", "As", "As", "As", "As", "Al", "Al", "Al", "Al", "Rh", "Al", "As", "As", "As", "Rh", "Rh", "Rh", "Rh", "Ge", "Ge", "Ge", "As", "Rh", "Rh", "Rh", "Rh", "Ge", "Ge", "Ge", "Ge", "Rh", "Rh", "Rh", "Rh", "Ge", "Ge", "Ge", "Ge", "Rh", "Rh", "Rh", "Rh", "Ge", "Ge", "Ge", "Ge", "Rh", "Rh", "Rh", "Rh", "Ge", "Ge", "Ge", "Ge", "Rh", "Rh", "Rh", "Rh", "Ge", "Ge", "Ge", "Ge", "Rh", "Rh", "Rh", "Rh", "Ge", "Ge", "Ge", "Ge"], "cartesian_positions_angstrom": [[-4.055, 11.783, -15.32], [0.128, 9.69, -15.284], [-6.118, 7.621, -15.297], [-1.98, 5.546, -15.285], [-6.354, 5.108, -14.872], [-0.041, 7.221, -14.743], [-2.003, 10.593, -14.492], [0.02, 4.358, -14.511], [2.019, 6.064, -14.003], [-0.173, 1.88, -13.964], [-2.173, 8.12, -13.963], [-4.281, 3.916, -13.935], [-2.672, 2.022, -13.314], [-4.768, 8.326, -13.237], [-3.162, 5.967, -13.068], [3.29, 8.008, -13.01], [-5.665, 6.108, -12.721], [-3.48, 10.333, -12.625], [-1.552, 4.1, -12.468], [0.833, 8.108, -12.358], [0.601, 5.557, -12.05], [-5.9, 3.756, -12.029], [0.637, 3.067, -11.974], [-1.566, 8.368, -11.618], [-2.259, 2.2, -10.518], [-2.0, 5.959, -10.378], [1.911, 7.053, -10.118], [-5.976, 5.998, -10.098], [-2.07, 10.401, -9.994], [-0.033, 2.035, -8.792], [-4.29, 10.439, -8.648], [-4.066, 2.094, -8.531], [-3.96, 6.186, -8.536], [-0.06, 6.228, -8.538], [-4.114, 4.144, -7.17], [-4.192, 8.324, -7.278], [-0.001, 0.035, -7.28], [0.031, 4.097, -7.32], [-0.036, 8.3, -7.21], [-6.241, 4.16, -5.904], [-6.243, 8.292, -5.914], [2.079, 8.312, -5.901], [-2.014, 4.143, -5.886], [-2.125, 8.337, -5.9], [-2.078, 10.389, -4.298], [-6.233, 6.233, -4.298], [2.078, 6.233, -4.298], [-2.078, 2.078, -4.298], [-2.078, 6.233, -4.298], [-4.156, 2.078, -2.695], [-4.156, 6.233, -2.695], [-4.156, 10.389, -2.695], [0.0, 2.078, -2.695], [0.0, 6.233, -2.695], [-4.156, 4.156, -1.348], [-4.156, 8.311, -1.348], [0.0, 0.0, -1.348], [0.0, 4.156, -1.348], [0.0, 8.311, -1.348], [-6.233, 4.156, 0.0], [-6.233, 8.311, 0.0], [2.078, 8.311, 0.0], [-2.078, 4.156, 0.0], [-2.078, 8.311, 0.0], [-2.078, 10.389, 1.603], [-6.233, 6.233, 1.603], [2.078, 6.233, 1.603], [-2.078, 2.078, 1.603], [-2.078, 6.233, 1.603], [-4.156, 2.078, 3.206], [-4.156, 6.233, 3.206], [-4.156, 10.389, 3.206], [0.0, 2.078, 3.206], [0.0, 6.233, 3.206], [-4.156, 4.156, 4.554], [-4.156, 8.311, 4.554], [0.0, 0.0, 4.554], [0.0, 4.156, 4.554], [0.0, 8.311, 4.554], [-6.221, 4.231, 5.916], [-6.2, 8.369, 5.919], [2.074, 8.285, 5.921], [-2.107, 4.096, 5.869], [-2.087, 8.334, 5.896], [-2.171, 6.192, 7.414], [-2.098, 10.446, 7.479], [-2.1, 2.045, 7.531], [-6.28, 6.328, 7.548], [2.192, 6.258, 7.608], [-0.074, 5.972, 8.94], [-0.069, 10.223, 9.131], [-0.046, 2.208, 9.098], [-4.018, 10.621, 9.247], [-4.134, 6.265, 9.213], [-0.474, 8.046, 10.09], [-3.977, 8.451, 10.44], [-8.097, 4.516, 10.645], [-0.356, 4.168, 10.634], [-2.274, 6.701, 11.112], [-4.394, 5.109, 11.478], [2.144, 7.757, 11.56], [-4.077, 2.288, 11.72], [1.941, 4.05, 11.66], [-4.581, 10.068, 12.37], [-2.22, 3.903, 12.319], [-6.585, 5.833, 12.423], [-0.087, 8.179, 12.481], [-2.784, 8.308, 12.818], [-0.799, 1.973, 12.814], [-1.046, 5.912, 13.14], [-7.381, 3.692, 13.197], [-3.635, 6.031, 13.721], [-1.585, 10.258, 13.68], [0.484, 3.956, 13.764], [2.59, 8.068, 13.91], [-3.795, 3.618, 14.305], [2.347, 5.576, 14.323], [-5.76, 6.929, 14.549], [0.45, 9.085, 14.711], [-3.867, 8.604, 15.07], [-5.968, 4.431, 15.121], [-1.793, 2.386, 15.101], [0.253, 6.542, 15.159], [-2.251, 6.706, 15.682], [-0.146, 0.481, 15.764], [-2.676, 10.563, 16.012], [-0.616, 4.367, 16.014], [-1.06, 8.669, 16.589], [1.04, 2.477, 16.507], [-3.135, 4.539, 16.531], [3.105, 6.598, 16.542], [-3.252, 2.032, 17.123], [-5.324, 8.25, 17.103], [-5.276, 5.422, 17.417], [0.962, 7.476, 17.454], [-5.418, 2.92, 17.918], [0.82, 4.98, 17.95], [-3.329, 7.05, 17.972], [-1.261, 0.806, 18.004], [-1.724, 5.134, 18.521], [-3.79, 11.356, 18.529], [-2.116, 9.048, 18.854], [-0.065, 2.809, 18.825], [-0.519, 7.091, 19.433], [-6.757, 5.04, 19.378], [-2.61, 2.965, 19.371], [-4.672, 9.186, 19.391], [1.424, 8.76, 19.973], [-4.82, 6.678, 19.932], [-4.767, 3.81, 20.224], [1.492, 5.907, 20.253], [-0.714, 9.604, 20.854], [1.337, 3.402, 20.793], [-2.81, 5.462, 20.81], [3.428, 7.53, 20.834], [-1.198, 3.541, 21.34], [-3.236, 9.771, 21.324], [-1.644, 7.451, 21.685], [0.438, 1.223, 21.647]]}}, {"contact_face": "(100)", "contact_strains_percent": [2.3, -1.1], "area_angstrom2": 86.3, "formula": "Al21As44Ge32In22Rh40", "electron_barrier_eV": 0.52, "hole_barrier_eV": 0.84, "interface_energy_J_per_m2": 0.92, "k_mesh": [4, 4, 1], "largest_force_eV_per_angstrom": 0.08, "relaxation_settled": true, "thickest_mixed_layer_angstrom": 0.0, "contact_atoms": 72, "contact_atoms_over_3.6_angstrom_from_the_semiconductors": 46, "structure_from_the_learned_potential": {"lattice_angstrom": [[4.156, 8.311, 0.0], [-8.311, 4.156, 0.0], [-0.628, -2.762, 37.372]], "species": ["Rh", "Rh", "Rh", "Rh", "Rh", "Rh", "Rh", "Rh", "Ge", "Ge", "Ge", "Ge", "Ge", "Ge", "Ge", "Ge", "Rh", "Rh", "Rh", "Rh", "Rh", "Rh", "Rh", "Rh", "As", "As", "In", "In", "As", "As", "In", "In", "In", "As", "As", "As", "As", "As", "In", "Al", "Al", "Al", "Al", "Al", "As", "As", "As", "As", "As", "In", "In", "In", "In", "In", "As", "As", "As", "As", "As", "Al", "Al", "Al", "Al", "Al", "As", "As", "As", "As", "As", "In", "In", "In", "In", "In", "As", "As", "As", "As", "As", "Al", "Al", "Al", "Al", "Al", "As", "As", "As", "As", "As", "In", "In", "In", "In", "In", "As", "As", "As", "As", "As", "In", "Al", "Al", "Al", "Al", "As", "As", "As", "As", "Al", "As", "Al", "Rh", "Rh", "Rh", "Rh", "Rh", "Rh", "Rh", "Rh", "Ge", "Ge", "Ge", "Ge", "Ge", "Ge", "Ge", "Ge", "Rh", "Rh", "Rh", "Rh", "Rh", "Rh", "Rh", "Rh", "Ge", "Ge", "Ge", "Ge", "Ge", "Ge", "Ge", "Ge", "Rh", "Rh", "Rh", "Rh", "Rh", "Rh", "Rh", "Rh", "Ge", "Ge", "Ge", "Ge", "Ge", "Ge", "Ge", "Ge"], "cartesian_positions_angstrom": [[-2.8, 6.421, -15.671], [-5.869, 5.369, -15.661], [0.319, 7.559, -15.673], [-3.0, 2.256, -15.657], [3.496, 8.519, -15.637], [0.099, 3.328, -15.645], [-2.181, 9.471, -15.606], [-5.259, 8.486, -15.598], [-0.725, 5.548, -14.575], [-3.83, 4.446, -14.555], [-6.938, 3.404, -14.536], [2.332, 6.614, -14.492], [-3.429, 7.985, -13.912], [-1.097, 1.861, -13.91], [-0.282, 9.334, -13.934], [-6.42, 6.998, -13.874], [-5.639, 4.747, -12.86], [-3.055, 2.846, -12.854], [-2.575, 5.816, -12.83], [0.31, 7.105, -12.85], [-0.148, 3.888, -12.821], [-2.524, 9.948, -12.761], [3.766, 7.95, -12.776], [-5.403, 9.064, -12.741], [1.685, 8.84, -11.838], [-1.642, 7.877, -11.703], [0.687, 1.643, -11.35], [-4.708, 6.768, -11.349], [-1.898, 4.148, -11.145], [-4.225, 10.428, -11.086], [-5.118, 2.926, -11.024], [1.033, 5.425, -10.925], [-2.129, 1.886, -9.509], [0.319, 2.021, -8.658], [-4.457, 6.297, -8.634], [-3.722, 10.381, -8.693], [-0.339, 10.435, -8.561], [0.351, 6.184, -8.49], [-2.028, 6.387, -9.483], [-4.229, 4.197, -7.242], [-4.204, 8.368, -7.334], [0.036, -0.054, -7.347], [0.056, 4.089, -7.224], [-0.003, 8.334, -7.224], [-6.275, 4.154, -5.878], [-6.203, 8.313, -5.877], [2.112, 8.336, -5.944], [-2.09, 4.153, -5.953], [-2.115, 8.29, -5.933], [-2.078, 10.389, -4.298], [-6.233, 6.233, -4.298], [2.078, 6.233, -4.298], [-2.078, 2.078, -4.298], [-2.078, 6.233, -4.298], [-4.156, 2.078, -2.695], [-4.156, 6.233, -2.695], [-4.156, 10.389, -2.695], [0.0, 2.078, -2.695], [0.0, 6.233, -2.695], [-4.156, 4.156, -1.348], [-4.156, 8.311, -1.348], [0.0, 0.0, -1.348], [0.0, 4.156, -1.348], [0.0, 8.311, -1.348], [-6.233, 4.156, 0.0], [-6.233, 8.311, 0.0], [2.078, 8.311, 0.0], [-2.078, 4.156, 0.0], [-2.078, 8.311, 0.0], [-2.078, 10.389, 1.603], [-6.233, 6.233, 1.603], [2.078, 6.233, 1.603], [-2.078, 2.078, 1.603], [-2.078, 6.233, 1.603], [-4.156, 2.078, 3.206], [-4.156, 6.233, 3.206], [-4.156, 10.389, 3.206], [0.0, 2.078, 3.206], [0.0, 6.233, 3.206], [-4.156, 4.156, 4.554], [-4.156, 8.311, 4.554], [0.0, 0.0, 4.554], [0.0, 4.156, 4.554], [0.0, 8.311, 4.554], [-6.203, 4.115, 5.894], [-6.214, 8.259, 5.949], [2.049, 8.332, 5.892], [-2.085, 4.209, 5.901], [-2.094, 8.284, 5.943], [-2.08, 2.132, 7.453], [2.057, 6.24, 7.457], [-2.056, 10.372, 7.527], [-6.073, 6.131, 7.543], [-2.148, 6.229, 7.586], [0.051, 2.09, 8.935], [-4.186, 10.773, 9.017], [0.041, 10.274, 9.141], [-0.028, 6.205, 9.165], [-4.097, 5.956, 9.338], [-4.267, 8.452, 10.11], [-0.085, 4.083, 10.347], [0.322, 8.231, 10.505], [-0.348, 0.297, 10.556], [-4.663, 2.798, 11.404], [-1.993, 8.731, 11.51], [-1.706, 2.637, 11.558], [-6.368, 7.974, 11.659], [-6.662, 4.332, 11.982], [-3.982, 5.411, 12.036], [2.205, 7.49, 12.176], [-0.968, 6.197, 12.262], [-0.185, 4.05, 13.044], [0.009, 8.251, 13.082], [-0.657, 1.1, 13.168], [-5.384, 9.444, 13.265], [-2.908, 7.31, 13.259], [-2.07, 10.42, 13.263], [-5.927, 6.332, 13.29], [-3.21, 3.115, 13.312], [-4.123, 11.322, 14.298], [0.912, 6.04, 14.351], [-2.222, 5.097, 14.372], [-5.222, 4.105, 14.416], [-2.601, 1.32, 14.891], [0.456, 2.515, 14.973], [-4.744, 7.764, 15.006], [-1.627, 8.711, 15.044], [0.424, 7.754, 16.023], [-0.385, 4.7, 16.025], [-0.534, 0.513, 16.044], [2.901, 5.824, 16.082], [-2.3, 10.968, 16.084], [-2.765, 6.762, 16.11], [-5.818, 5.771, 16.112], [-3.41, 3.651, 16.106], [-1.375, 2.706, 17.161], [-0.286, 9.988, 17.18], [1.736, 3.87, 17.176], [-3.425, 9.015, 17.215], [-7.036, 4.302, 17.812], [2.294, 7.465, 17.79], [-3.974, 5.332, 17.821], [-0.872, 6.396, 17.79], [-0.747, 1.089, 18.89], [0.25, 8.326, 18.887], [-6.016, 6.301, 18.915], [-2.924, 7.306, 18.929], [-0.149, 4.164, 18.863], [-3.224, 3.111, 18.905], [-5.277, 9.378, 18.912], [-2.118, 10.38, 18.912], [-2.166, 5.092, 20.009], [-5.272, 4.071, 20.022], [0.993, 6.11, 19.987], [-4.179, 11.324, 20.003], [0.45, 2.562, 20.617], [-2.613, 1.443, 20.61], [-4.781, 7.691, 20.644], [-1.59, 8.642, 20.645]]}, "structure_relaxed_in_r2scan": {"lattice_angstrom": [[4.156, 8.311, 0.0], [-8.311, 4.156, 0.0], [-0.637, -2.757, 37.362]], "species": ["Rh", "Rh", "Rh", "Rh", "Rh", "Rh", "Rh", "Rh", "Ge", "Ge", "Ge", "Ge", "Ge", "Ge", "Ge", "Ge", "Rh", "Rh", "Rh", "Rh", "Rh", "Rh", "Rh", "Rh", "As", "As", "In", "In", "As", "As", "In", "In", "In", "As", "As", "As", "As", "As", "In", "Al", "Al", "Al", "Al", "Al", "As", "As", "As", "As", "As", "In", "In", "In", "In", "In", "As", "As", "As", "As", "As", "Al", "Al", "Al", "Al", "Al", "As", "As", "As", "As", "As", "In", "In", "In", "In", "In", "As", "As", "As", "As", "As", "Al", "Al", "Al", "Al", "Al", "As", "As", "As", "As", "As", "In", "In", "In", "In", "In", "As", "As", "As", "As", "As", "In", "Al", "Al", "Al", "Al", "As", "As", "As", "As", "Al", "As", "Al", "Rh", "Rh", "Rh", "Rh", "Rh", "Rh", "Rh", "Rh", "Ge", "Ge", "Ge", "Ge", "Ge", "Ge", "Ge", "Ge", "Rh", "Rh", "Rh", "Rh", "Rh", "Rh", "Rh", "Rh", "Ge", "Ge", "Ge", "Ge", "Ge", "Ge", "Ge", "Ge", "Rh", "Rh", "Rh", "Rh", "Rh", "Rh", "Rh", "Rh", "Ge", "Ge", "Ge", "Ge", "Ge", "Ge", "Ge", "Ge"], "cartesian_positions_angstrom": [[-2.744, 6.425, -15.675], [-5.846, 5.361, -15.655], [0.358, 7.533, -15.678], [-2.984, 2.244, -15.641], [3.527, 8.506, -15.645], [0.12, 3.313, -15.629], [-2.136, 9.459, -15.586], [-5.2, 8.474, -15.593], [-0.687, 5.528, -14.594], [-3.798, 4.455, -14.58], [-6.911, 3.398, -14.546], [2.374, 6.598, -14.509], [-3.374, 7.978, -13.919], [-1.091, 1.851, -13.932], [-0.241, 9.326, -13.954], [-6.397, 7.02, -13.896], [-5.622, 4.802, -12.878], [-3.017, 2.87, -12.83], [-2.525, 5.808, -12.832], [0.346, 7.101, -12.86], [-0.112, 3.847, -12.796], [-2.509, 9.947, -12.735], [3.784, 7.917, -12.792], [-5.344, 9.028, -12.722], [1.712, 8.845, -11.838], [-1.598, 7.874, -11.686], [0.706, 1.62, -11.35], [-4.671, 6.76, -11.343], [-1.85, 4.149, -11.115], [-4.199, 10.417, -11.067], [-5.082, 2.948, -11.061], [1.069, 5.442, -10.943], [-2.131, 1.842, -9.528], [0.31, 2.014, -8.643], [-4.444, 6.301, -8.607], [-3.695, 10.381, -8.671], [-0.337, 10.433, -8.559], [0.357, 6.184, -8.487], [-2.022, 6.42, -9.492], [-4.225, 4.196, -7.239], [-4.209, 8.363, -7.308], [0.025, -0.048, -7.33], [0.027, 4.087, -7.234], [-0.014, 8.33, -7.219], [-6.274, 4.152, -5.867], [-6.23, 8.312, -5.87], [2.1, 8.33, -5.927], [-2.098, 4.153, -5.937], [-2.118, 8.3, -5.914], [-2.078, 10.389, -4.298], [-6.233, 6.233, -4.298], [2.078, 6.233, -4.298], [-2.078, 2.078, -4.298], [-2.078, 6.233, -4.298], [-4.156, 2.078, -2.695], [-4.156, 6.233, -2.695], [-4.156, 10.389, -2.695], [0.0, 2.078, -2.695], [0.0, 6.233, -2.695], [-4.156, 4.156, -1.348], [-4.156, 8.311, -1.348], [0.0, 0.0, -1.348], [0.0, 4.156, -1.348], [0.0, 8.311, -1.348], [-6.233, 4.156, 0.0], [-6.233, 8.311, 0.0], [2.078, 8.311, 0.0], [-2.078, 4.156, 0.0], [-2.078, 8.311, 0.0], [-2.078, 10.389, 1.603], [-6.233, 6.233, 1.603], [2.078, 6.233, 1.603], [-2.078, 2.078, 1.603], [-2.078, 6.233, 1.603], [-4.156, 2.078, 3.206], [-4.156, 6.233, 3.206], [-4.156, 10.389, 3.206], [0.0, 2.078, 3.206], [0.0, 6.233, 3.206], [-4.156, 4.156, 4.554], [-4.156, 8.311, 4.554], [0.0, 0.0, 4.554], [0.0, 4.156, 4.554], [0.0, 8.311, 4.554], [-6.205, 4.133, 5.884], [-6.216, 8.241, 5.922], [2.05, 8.376, 5.876], [-2.091, 4.214, 5.913], [-2.093, 8.261, 5.914], [-2.068, 2.144, 7.503], [2.019, 6.249, 7.382], [-2.034, 10.353, 7.476], [-6.075, 6.137, 7.564], [-2.196, 6.243, 7.619], [0.069, 2.141, 8.995], [-4.2, 10.744, 8.888], [0.006, 10.281, 9.131], [-0.014, 6.195, 9.097], [-4.142, 6.015, 9.395], [-4.369, 8.527, 10.178], [-0.096, 4.159, 10.421], [0.223, 8.211, 10.47], [-0.256, 0.201, 10.46], [-4.568, 2.474, 11.536], [-2.101, 8.634, 11.538], [-1.728, 2.591, 11.554], [-6.439, 8.006, 11.782], [-6.847, 4.337, 12.192], [-3.962, 5.386, 12.178], [2.347, 7.422, 12.097], [-0.867, 6.415, 12.55], [-0.296, 4.112, 13.07], [0.344, 8.485, 12.961], [-0.768, 1.108, 13.213], [-5.142, 9.419, 13.215], [-2.957, 7.303, 13.356], [-2.133, 10.348, 13.271], [-5.95, 6.311, 13.318], [-3.15, 3.193, 13.326], [-4.124, 11.369, 14.36], [1.085, 5.954, 14.381], [-2.221, 5.14, 14.438], [-5.212, 4.04, 14.447], [-2.615, 1.39, 15.032], [0.45, 2.506, 15.032], [-4.739, 7.713, 15.09], [-1.555, 8.7, 15.034], [0.471, 7.726, 16.013], [-0.335, 4.702, 16.032], [-0.549, 0.513, 16.09], [2.946, 5.81, 16.065], [-2.314, 10.958, 16.099], [-2.692, 6.766, 16.163], [-5.823, 5.73, 16.126], [-3.381, 3.651, 16.122], [-1.342, 2.727, 17.19], [-0.286, 9.992, 17.187], [1.764, 3.855, 17.18], [-3.379, 8.985, 17.211], [-7.03, 4.295, 17.847], [2.316, 7.439, 17.82], [-3.952, 5.35, 17.854], [-0.82, 6.399, 17.819], [-0.744, 1.086, 18.919], [0.288, 8.337, 18.897], [-6.001, 6.293, 18.93], [-2.876, 7.306, 18.958], [-0.097, 4.164, 18.862], [-3.195, 3.11, 18.896], [-5.245, 9.358, 18.892], [-2.119, 10.363, 18.911], [-2.126, 5.087, 19.99], [-5.241, 4.042, 20.008], [1.023, 6.105, 19.982], [-4.164, 11.31, 19.993], [0.48, 2.542, 20.623], [-2.599, 1.445, 20.621], [-4.746, 7.681, 20.64], [-1.572, 8.645, 20.652]]}}, {"contact_face": "(001)", "contact_strains_percent": [6.1, 3.9], "area_angstrom2": 103.6, "formula": "Al24As53Ge40In26Rh50", "electron_barrier_eV": 0.73, "hole_barrier_eV": 0.63, "interface_energy_J_per_m2": 0.91, "rough_electron_barriers_at_the_semiconductors_upper_and_lower_faces_from_the_field_in_its_middle_eV": [0.82, 0.64], "k_mesh": [4, 2, 1], "largest_force_eV_per_angstrom": 0.286, "relaxation_settled": true, "thickest_mixed_layer_angstrom": 0.0, "contact_atoms": 90, "contact_atoms_over_3.6_angstrom_from_the_semiconductors": 51, "structure_from_the_learned_potential": {"lattice_angstrom": [[4.156, 4.156, 0.0], [-12.467, 12.467, 0.0], [3.713, -5.186, 38.163]], "species": ["Rh", "Rh", "Rh", "Rh", "Rh", "Ge", "Ge", "Ge", "Ge", "Ge", "Ge", "Ge", "Ge", "Ge", "Ge", "Rh", "Rh", "Rh", "Rh", "Rh", "Rh", "Rh", "Rh", "Rh", "Rh", "As", "As", "As", "As", "As", "In", "In", "In", "In", "In", "In", "In", "As", "As", "As", "As", "As", "As", "In", "Al", "Al", "Al", "Al", "Al", "Al", "As", "As", "As", "As", "As", "As", "In", "In", "In", "In", "In", "In", "As", "As", "As", "As", "As", "As", "Al", "Al", "Al", "Al", "Al", "Al", "As", "As", "As", "As", "As", "As", "In", "In", "In", "In", "In", "In", "As", "As", "As", "As", "As", "As", "Al", "Al", "Al", "Al", "Al", "Al", "As", "As", "As", "As", "As", "As", "In", "In", "In", "In", "In", "In", "As", "As", "As", "As", "As", "As", "Al", "Al", "Al", "Al", "As", "As", "Al", "As", "Al", "As", "As", "As", "Rh", "Rh", "Rh", "Rh", "Rh", "Rh", "Rh", "Rh", "Rh", "Rh", "Ge", "Ge", "Ge", "Ge", "Ge", "Ge", "Ge", "Ge", "Ge", "Ge", "Rh", "Rh", "Rh", "Rh", "Rh", "Rh", "Rh", "Rh", "Rh", "Rh", "Ge", "Ge", "Ge", "Ge", "Ge", "Ge", "Ge", "Ge", "Ge", "Ge", "Rh", "Rh", "Rh", "Rh", "Rh", "Rh", "Rh", "Rh", "Rh", "Rh", "Ge", "Ge", "Ge", "Ge", "Ge", "Ge", "Ge", "Ge", "Ge", "Ge", "Rh", "Rh", "Rh", "Rh", "Rh"], "cartesian_positions_angstrom": [[0.884, 5.33, -16.007], [-9.014, 15.245, -15.944], [-4.293, 10.426, -15.926], [-6.577, 12.745, -15.864], [-1.502, 7.807, -16.003], [3.402, 5.267, -15.289], [-1.832, 10.258, -15.472], [0.946, 7.798, -15.21], [-4.187, 12.798, -15.059], [-6.551, 15.284, -15.137], [-10.212, 13.97, -14.261], [-7.889, 11.553, -14.153], [-2.518, 6.681, -14.188], [-0.353, 3.972, -14.197], [-5.452, 9.016, -14.171], [-7.81, 13.997, -13.481], [2.086, 4.183, -13.569], [-0.135, 6.403, -13.405], [-2.975, 9.172, -13.587], [-5.186, 11.348, -13.193], [0.252, 1.707, -12.945], [-7.634, 9.524, -12.818], [-4.793, 6.667, -13.378], [-2.605, 4.581, -12.925], [-10.054, 11.854, -12.72], [2.089, 6.4, -12.278], [-8.404, 16.037, -12.214], [-5.867, 13.446, -12.117], [-0.857, 8.576, -12.292], [-2.844, 11.327, -12.265], [1.145, 3.334, -11.001], [-9.101, 13.561, -10.961], [-3.601, 7.705, -11.216], [-1.224, 5.64, -10.91], [-6.175, 10.486, -10.706], [-10.166, 10.822, -9.955], [2.112, 5.766, -9.691], [-4.367, 10.369, -8.651], [-3.977, 6.28, -8.725], [-8.239, 14.525, -8.623], [0.249, 2.104, -8.609], [-7.992, 10.444, -8.626], [-0.172, 6.237, -8.535], [-6.279, 5.962, -9.933], [-4.126, 12.482, -7.318], [-8.186, 12.465, -7.225], [-0.052, 8.385, -7.29], [-4.228, 8.294, -7.277], [0.032, 0.034, -7.272], [-0.05, 4.132, -7.21], [-6.148, 12.487, -5.884], [-10.334, 12.45, -5.929], [-2.125, 8.335, -5.929], [-6.261, 8.291, -5.901], [2.09, 4.163, -5.918], [-2.14, 4.143, -5.902], [-6.233, 10.389, -4.298], [-6.233, 14.545, -4.298], [-2.078, 6.233, -4.298], [-6.233, 6.233, -4.298], [2.078, 2.078, -4.298], [2.078, 6.233, -4.298], [-4.156, 10.389, -2.695], [-8.311, 10.389, -2.695], [0.0, 6.233, -2.695], [-4.156, 6.233, -2.695], [-8.311, 14.545, -2.695], [0.0, 2.078, -2.695], [-4.156, 12.467, -1.348], [-8.311, 12.467, -1.348], [0.0, 8.311, -1.348], [-4.156, 8.311, -1.348], [0.0, 0.0, -1.348], [0.0, 4.156, -1.348], [-6.233, 12.467, 0.0], [-10.389, 12.467, 0.0], [-2.078, 8.311, 0.0], [-6.233, 8.311, 0.0], [2.078, 4.156, 0.0], [-2.078, 4.156, 0.0], [-6.233, 10.389, 1.603], [-6.233, 14.545, 1.603], [-2.078, 6.233, 1.603], [-6.233, 6.233, 1.603], [2.078, 2.078, 1.603], [2.078, 6.233, 1.603], [-4.156, 10.389, 3.206], [-8.311, 10.389, 3.206], [0.0, 6.233, 3.206], [-4.156, 6.233, 3.206], [-8.311, 14.545, 3.206], [0.0, 2.078, 3.206], [-4.156, 12.467, 4.554], [-8.311, 12.467, 4.554], [0.0, 8.311, 4.554], [-4.156, 8.311, 4.554], [0.0, 0.0, 4.554], [0.0, 4.156, 4.554], [-6.214, 12.353, 5.914], [-10.392, 12.502, 5.855], [-2.103, 8.358, 5.945], [-6.207, 8.294, 5.876], [2.07, 4.143, 5.956], [-2.094, 4.191, 5.879], [-10.274, 10.384, 7.334], [-2.226, 6.245, 7.513], [2.027, 6.296, 7.502], [2.051, 2.025, 7.581], [-6.185, 6.313, 7.578], [-6.174, 10.251, 7.601], [-8.155, 14.283, 8.957], [-0.15, 6.359, 9.062], [-8.346, 10.273, 9.054], [-0.073, 2.028, 9.152], [-4.078, 10.67, 9.228], [-4.178, 6.132, 9.28], [0.05, 4.241, 10.204], [-7.823, 12.313, 10.384], [-0.589, 8.223, 10.636], [-4.827, 12.595, 10.688], [2.49, 4.689, 10.905], [-2.947, 9.366, 10.952], [-8.362, 15.32, 11.121], [-6.653, 8.907, 11.76], [-3.911, 6.757, 11.729], [-9.742, 11.198, 11.726], [-1.793, 3.756, 11.856], [1.166, 1.654, 11.995], [-6.583, 11.448, 12.419], [-8.994, 13.381, 12.55], [-1.512, 6.164, 12.503], [0.635, 3.981, 12.696], [-4.467, 9.066, 12.823], [-6.194, 6.652, 12.902], [-3.873, 4.434, 12.909], [-1.133, 1.65, 13.082], [-8.685, 9.475, 13.071], [-11.469, 11.883, 13.268], [-2.118, 8.329, 13.728], [0.536, 6.164, 13.784], [-4.514, 11.254, 13.751], [2.789, 3.366, 13.938], [-6.966, 13.446, 13.889], [-2.467, 5.565, 14.728], [-7.39, 10.646, 14.817], [-5.093, 7.767, 14.859], [-10.062, 13.009, 14.985], [-0.049, 2.999, 14.953], [-4.906, 5.409, 15.46], [-9.903, 10.542, 15.579], [-2.507, 3.129, 15.554], [-7.484, 8.167, 15.522], [-0.079, 0.58, 15.682], [-2.93, 7.645, 16.035], [-5.238, 10.003, 15.893], [-7.9, 12.677, 16.148], [2.055, 2.644, 16.194], [-0.416, 5.155, 16.094], [-2.827, 10.135, 16.805], [-5.362, 12.612, 16.883], [-7.838, 15.139, 16.934], [2.028, 5.202, 16.958], [-0.415, 7.612, 16.902], [-4.169, 6.338, 17.772], [-6.576, 8.845, 17.804], [-9.094, 11.362, 17.905], [0.779, 1.382, 17.97], [-1.649, 3.929, 17.874], [-4.11, 8.85, 18.547], [-6.552, 11.284, 18.524], [-9.162, 13.884, 18.63], [0.828, 3.886, 18.657], [-1.741, 6.407, 18.553], [-6.186, 6.765, 19.138], [-8.664, 9.252, 19.175], [-11.191, 11.74, 19.243], [-1.32, 1.886, 19.264], [-3.775, 4.282, 19.162], [-2.09, 8.447, 19.959], [-4.508, 10.905, 19.906], [-7.031, 13.372, 19.884], [2.968, 3.551, 19.906], [0.324, 5.975, 19.934], [-4.894, 8.002, 20.864], [-7.375, 10.517, 20.886], [-9.931, 12.996, 20.896], [-0.002, 3.126, 20.984], [-2.548, 5.592, 20.828], [-4.951, 5.506, 21.689], [-7.393, 7.996, 21.649], [-9.892, 10.493, 21.673], [0.004, 0.614, 21.786], [-2.603, 3.147, 21.701]]}, "structure_relaxed_in_r2scan": {"lattice_angstrom": [[4.156, 4.156, 0.0], [-12.467, 12.467, 0.0], [4.2, -5.146, 38.085]], "species": ["Rh", "Rh", "Rh", "Rh", "Rh", "Ge", "Ge", "Ge", "Ge", "Ge", "Ge", "Ge", "Ge", "Ge", "Ge", "Rh", "Rh", "Rh", "Rh", "Rh", "Rh", "Rh", "Rh", "Rh", "Rh", "As", "As", "As", "As", "As", "In", "In", "In", "In", "In", "In", "In", "As", "As", "As", "As", "As", "As", "In", "Al", "Al", "Al", "Al", "Al", "Al", "As", "As", "As", "As", "As", "As", "In", "In", "In", "In", "In", "In", "As", "As", "As", "As", "As", "As", "Al", "Al", "Al", "Al", "Al", "Al", "As", "As", "As", "As", "As", "As", "In", "In", "In", "In", "In", "In", "As", "As", "As", "As", "As", "As", "Al", "Al", "Al", "Al", "Al", "Al", "As", "As", "As", "As", "As", "As", "In", "In", "In", "In", "In", "In", "As", "As", "As", "As", "As", "As", "Al", "Al", "Al", "Al", "As", "As", "Al", "As", "Al", "As", "As", "As", "Rh", "Rh", "Rh", "Rh", "Rh", "Rh", "Rh", "Rh", "Rh", "Rh", "Ge", "Ge", "Ge", "Ge", "Ge", "Ge", "Ge", "Ge", "Ge", "Ge", "Rh", "Rh", "Rh", "Rh", "Rh", "Rh", "Rh", "Rh", "Rh", "Rh", "Ge", "Ge", "Ge", "Ge", "Ge", "Ge", "Ge", "Ge", "Ge", "Ge", "Rh", "Rh", "Rh", "Rh", "Rh", "Rh", "Rh", "Rh", "Rh", "Rh", "Ge", "Ge", "Ge", "Ge", "Ge", "Ge", "Ge", "Ge", "Ge", "Ge", "Rh", "Rh", "Rh", "Rh", "Rh"], "cartesian_positions_angstrom": [[0.541, 5.184, -15.84], [-9.355, 15.189, -15.822], [-4.686, 10.398, -15.956], [-7.095, 12.859, -15.823], [-2.158, 7.868, -16.279], [3.062, 5.245, -15.19], [-2.179, 10.341, -15.538], [0.326, 7.564, -15.166], [-4.669, 12.803, -15.084], [-6.939, 15.29, -15.011], [-10.621, 13.951, -14.157], [-8.244, 11.536, -14.12], [-2.726, 6.807, -14.167], [-0.71, 3.885, -14.044], [-5.872, 8.96, -14.244], [-8.2, 13.981, -13.314], [1.788, 4.137, -13.432], [-0.511, 6.264, -13.177], [-3.399, 9.169, -13.682], [-5.621, 11.325, -13.222], [-0.064, 1.666, -12.717], [-8.07, 9.496, -12.831], [-5.067, 6.597, -13.498], [-3.01, 4.565, -13.068], [-10.373, 11.77, -12.655], [1.781, 6.472, -12.254], [-8.708, 16.003, -12.006], [-6.254, 13.326, -11.992], [-1.289, 8.596, -12.289], [-3.179, 11.28, -12.397], [1.015, 3.352, -10.889], [-9.262, 13.358, -10.846], [-4.536, 8.241, -11.399], [-2.009, 5.864, -10.763], [-6.274, 10.359, -10.66], [-10.289, 10.773, -9.871], [1.936, 5.774, -9.664], [-4.318, 10.416, -8.639], [-3.985, 6.222, -8.747], [-8.37, 14.484, -8.587], [0.095, 2.116, -8.59], [-8.056, 10.389, -8.605], [-0.348, 6.265, -8.544], [-6.27, 5.965, -10.029], [-4.079, 12.454, -7.26], [-8.2, 12.437, -7.217], [-0.063, 8.354, -7.264], [-4.17, 8.304, -7.319], [-0.018, 0.017, -7.269], [-0.103, 4.181, -7.215], [-6.149, 12.479, -5.881], [-10.367, 12.443, -5.938], [-2.123, 8.336, -5.911], [-6.195, 8.296, -5.898], [2.047, 4.168, -5.921], [-2.159, 4.141, -5.881], [-6.233, 10.389, -4.298], [-6.233, 14.545, -4.298], [-2.078, 6.233, -4.298], [-6.233, 6.233, -4.298], [2.078, 2.078, -4.298], [2.078, 6.233, -4.298], [-4.156, 10.389, -2.695], [-8.311, 10.389, -2.695], [0.0, 6.233, -2.695], [-4.156, 6.233, -2.695], [-8.311, 14.545, -2.695], [0.0, 2.078, -2.695], [-4.156, 12.467, -1.348], [-8.311, 12.467, -1.348], [0.0, 8.311, -1.348], [-4.156, 8.311, -1.348], [0.0, 0.0, -1.348], [0.0, 4.156, -1.348], [-6.233, 12.467, 0.0], [-10.389, 12.467, 0.0], [-2.078, 8.311, 0.0], [-6.233, 8.311, 0.0], [2.078, 4.156, 0.0], [-2.078, 4.156, 0.0], [-6.233, 10.389, 1.603], [-6.233, 14.545, 1.603], [-2.078, 6.233, 1.603], [-6.233, 6.233, 1.603], [2.078, 2.078, 1.603], [2.078, 6.233, 1.603], [-4.156, 10.389, 3.206], [-8.311, 10.389, 3.206], [0.0, 6.233, 3.206], [-4.156, 6.233, 3.206], [-8.311, 14.545, 3.206], [0.0, 2.078, 3.206], [-4.156, 12.467, 4.554], [-8.311, 12.467, 4.554], [0.0, 8.311, 4.554], [-4.156, 8.311, 4.554], [0.0, 0.0, 4.554], [0.0, 4.156, 4.554], [-6.225, 12.363, 5.909], [-10.396, 12.525, 5.856], [-2.102, 8.382, 5.944], [-6.204, 8.269, 5.856], [2.072, 4.164, 5.953], [-2.087, 4.191, 5.874], [-10.319, 10.401, 7.326], [-2.206, 6.257, 7.486], [2.067, 6.312, 7.519], [2.059, 2.053, 7.574], [-6.191, 6.328, 7.607], [-6.16, 10.23, 7.551], [-8.178, 14.306, 8.987], [-0.13, 6.389, 9.027], [-8.345, 10.189, 8.96], [-0.035, 2.071, 9.18], [-4.111, 10.688, 9.232], [-4.138, 6.188, 9.266], [0.015, 4.297, 10.221], [-7.755, 12.225, 10.208], [-0.563, 8.267, 10.574], [-4.893, 12.595, 10.682], [2.396, 4.777, 10.986], [-2.862, 9.453, 10.963], [-8.422, 15.448, 11.102], [-6.548, 9.063, 11.567], [-3.888, 6.822, 11.705], [-9.424, 11.297, 11.82], [-1.791, 3.813, 11.85], [1.213, 1.764, 12.011], [-6.663, 11.58, 12.403], [-8.941, 13.594, 12.679], [-1.507, 6.183, 12.606], [0.628, 4.079, 12.786], [-4.306, 9.099, 12.869], [-6.237, 6.858, 12.828], [-3.922, 4.499, 12.874], [-1.064, 1.689, 13.094], [-8.522, 9.404, 13.013], [-11.331, 11.961, 13.141], [-2.102, 8.363, 13.725], [0.668, 6.317, 13.71], [-4.627, 11.257, 13.796], [2.876, 3.383, 13.946], [-6.887, 13.552, 13.905], [-2.537, 5.585, 14.741], [-7.314, 10.737, 14.806], [-5.126, 7.83, 14.846], [-10.003, 12.991, 14.993], [0.095, 3.01, 15.006], [-4.949, 5.48, 15.429], [-9.751, 10.542, 15.575], [-2.413, 3.079, 15.641], [-7.486, 8.251, 15.495], [0.005, 0.608, 15.64], [-2.919, 7.679, 15.983], [-5.186, 10.038, 15.909], [-7.856, 12.778, 16.195], [2.208, 2.604, 16.23], [-0.438, 5.22, 15.934], [-2.804, 10.233, 16.814], [-5.313, 12.654, 16.93], [-7.73, 15.189, 16.972], [2.065, 5.098, 16.902], [-0.346, 7.7, 16.868], [-4.206, 6.358, 17.748], [-6.587, 8.872, 17.753], [-8.976, 11.406, 17.91], [0.833, 1.315, 17.955], [-1.486, 4.1, 17.879], [-4.095, 8.896, 18.514], [-6.458, 11.271, 18.548], [-9.151, 13.951, 18.742], [0.99, 3.754, 18.737], [-1.778, 6.528, 18.482], [-6.199, 6.856, 19.129], [-8.624, 9.281, 19.215], [-11.007, 11.642, 19.276], [-1.414, 1.96, 19.124], [-3.676, 4.302, 19.087], [-2.035, 8.554, 19.894], [-4.457, 10.916, 19.955], [-6.997, 13.337, 19.95], [3.25, 3.753, 19.808], [0.293, 5.962, 19.824], [-4.843, 8.08, 20.767], [-7.281, 10.477, 20.911], [-9.776, 12.966, 20.948], [-0.164, 3.123, 20.889], [-2.494, 5.713, 20.779], [-4.92, 5.594, 21.657], [-7.259, 7.975, 21.677], [-9.891, 10.526, 21.794], [0.171, 0.443, 21.892], [-2.632, 3.234, 21.598]]}}, {"contact_face": "(100)", "contact_strains_percent": [3.4, -6.1], "area_angstrom2": 103.6, "formula": "Al23As53Ge40In25Rh51", "electron_barrier_eV": 0.82, "hole_barrier_eV": 0.54, "interface_energy_J_per_m2": 1.05, "rough_electron_barriers_at_the_semiconductors_upper_and_lower_faces_from_the_field_in_its_middle_eV": [1.04, 0.59], "k_mesh": [4, 2, 1], "largest_force_eV_per_angstrom": 0.05, "relaxation_settled": true, "thickest_mixed_layer_angstrom": 1.2, "contact_atoms": 91, "contact_atoms_over_3.6_angstrom_from_the_semiconductors": 55, "structure_from_the_learned_potential": {"lattice_angstrom": [[4.156, 8.311, 0.0], [-8.311, 8.311, 0.0], [-2.608, 2.12, 37.094]], "species": ["Rh", "Rh", "Rh", "Rh", "Rh", "Rh", "Rh", "Rh", "Rh", "Rh", "Ge", "Ge", "Ge", "Ge", "Ge", "Ge", "Ge", "Ge", "Ge", "Ge", "Rh", "Rh", "Rh", "Rh", "Rh", "Rh", "Rh", "Rh", "Rh", "Rh", "As", "As", "As", "In", "As", "As", "In", "In", "In", "In", "In", "Rh", "As", "As", "As", "As", "As", "In", "As", "Al", "Al", "Al", "Al", "Al", "Al", "As", "As", "As", "As", "As", "As", "In", "In", "In", "In", "In", "In", "As", "As", "As", "As", "As", "As", "Al", "Al", "Al", "Al", "Al", "Al", "As", "As", "As", "As", "As", "As", "In", "In", "In", "In", "In", "In", "As", "As", "As", "As", "As", "As", "Al", "Al", "Al", "Al", "Al", "Al", "As", "As", "As", "As", "As", "As", "In", "In", "In", "In", "In", "In", "As", "As", "As", "As", "As", "Al", "Al", "As", "As", "Al", "As", "As", "Al", "Al", "As", "As", "As", "Rh", "Rh", "Rh", "Rh", "Rh", "Rh", "Rh", "Rh", "Rh", "Rh", "Ge", "Ge", "Ge", "Ge", "Ge", "Ge", "Ge", "Ge", "Ge", "Ge", "Rh", "Rh", "Rh", "Rh", "Rh", "Rh", "Rh", "Rh", "Rh", "Rh", "Ge", "Ge", "Ge", "Ge", "Ge", "Ge", "Ge", "Ge", "Ge", "Ge", "Rh", "Rh", "Rh", "Rh", "Rh", "Rh", "Rh", "Rh", "Rh", "Rh", "Ge", "Ge", "Ge", "Ge", "Ge", "Ge", "Ge", "Ge", "Ge", "Ge"], "cartesian_positions_angstrom": [[-3.203, 12.157, -15.807], [-4.133, 15.52, -15.847], [-2.401, 8.958, -15.794], [-5.451, 6.248, -15.746], [-6.32, 9.515, -15.76], [-0.748, 2.164, -15.798], [-0.447, 11.224, -15.777], [0.35, 7.89, -15.704], [-1.549, 5.628, -15.716], [1.168, 4.525, -15.7], [-4.206, 10.234, -14.632], [2.52, 8.504, -14.573], [-3.265, 6.981, -14.608], [-2.43, 3.587, -14.696], [-4.945, 13.413, -14.633], [-6.729, 7.621, -14.085], [-1.539, 12.789, -14.036], [-0.789, 9.381, -14.011], [0.87, 2.674, -14.04], [0.111, 6.061, -13.938], [-3.594, 12.04, -12.96], [-3.028, 8.965, -12.88], [-4.881, 6.66, -12.823], [-5.826, 9.538, -12.85], [-4.675, 15.125, -12.917], [0.108, 11.361, -12.949], [0.924, 8.066, -12.766], [-1.306, 2.138, -12.892], [1.724, 4.595, -12.77], [-2.248, 5.416, -12.789], [-1.331, 7.569, -11.884], [-0.466, 4.171, -11.822], [-8.043, 8.834, -11.964], [-2.836, 14.063, -11.192], [-4.128, 4.843, -11.332], [-4.586, 8.335, -11.139], [-1.939, 10.706, -11.086], [-5.083, 11.518, -10.914], [1.284, 9.916, -10.813], [1.974, 6.429, -10.686], [-2.084, 6.257, -9.728], [0.698, 2.445, -10.744], [-4.192, 14.523, -8.863], [-3.742, 10.452, -8.549], [-4.402, 6.28, -8.593], [-0.254, 10.38, -8.748], [0.221, 6.184, -8.595], [-6.294, 10.218, -8.471], [-0.56, 2.093, -8.6], [-0.015, 12.495, -7.332], [-4.061, 8.258, -7.199], [-4.067, 12.584, -7.29], [-0.099, -0.098, -7.36], [-0.048, 4.154, -7.207], [-0.004, 8.314, -7.332], [-2.043, 12.488, -5.896], [-6.269, 8.329, -5.973], [-6.197, 12.445, -5.949], [2.05, 8.302, -5.926], [-2.128, 4.16, -5.9], [-2.007, 8.304, -5.876], [-2.078, 10.389, -4.298], [-6.233, 6.233, -4.298], [-6.233, 10.389, -4.298], [2.078, 6.233, -4.298], [2.078, 10.389, -4.298], [-2.078, 6.233, -4.298], [0.0, 10.389, -2.695], [-4.156, 6.233, -2.695], [-4.156, 10.389, -2.695], [-4.156, 14.545, -2.695], [0.0, 2.078, -2.695], [0.0, 6.233, -2.695], [0.0, 12.467, -1.348], [-4.156, 8.311, -1.348], [-4.156, 12.467, -1.348], [0.0, 0.0, -1.348], [0.0, 4.156, -1.348], [0.0, 8.311, -1.348], [-2.078, 12.467, 0.0], [-6.233, 8.311, 0.0], [-6.233, 12.467, 0.0], [2.078, 8.311, 0.0], [-2.078, 4.156, 0.0], [-2.078, 8.311, 0.0], [-2.078, 10.389, 1.603], [-6.233, 6.233, 1.603], [-6.233, 10.389, 1.603], [2.078, 6.233, 1.603], [2.078, 10.389, 1.603], [-2.078, 6.233, 1.603], [0.0, 10.389, 3.206], [-4.156, 6.233, 3.206], [-4.156, 10.389, 3.206], [-4.156, 14.545, 3.206], [0.0, 2.078, 3.206], [0.0, 6.233, 3.206], [0.0, 12.467, 4.554], [-4.156, 8.311, 4.554], [-4.156, 12.467, 4.554], [0.0, 0.0, 4.554], [0.0, 4.156, 4.554], [0.0, 8.311, 4.554], [-2.064, 12.47, 5.876], [-6.24, 8.348, 5.964], [-6.238, 12.424, 5.915], [2.071, 8.338, 5.873], [-2.077, 4.062, 5.91], [-2.079, 8.391, 5.892], [-2.006, 6.233, 7.336], [2.234, 6.246, 7.43], [1.436, 10.331, 7.543], [-1.518, 10.448, 7.524], [-2.217, 14.535, 7.499], [-6.177, 10.407, 7.673], [0.088, 6.333, 8.897], [-4.174, 6.056, 8.931], [-3.734, 10.551, 9.027], [-0.477, 1.855, 9.072], [-4.18, 14.174, 9.152], [-3.94, 8.276, 9.865], [-0.201, 4.103, 9.902], [-0.153, 10.62, 10.914], [-6.116, 8.951, 10.948], [0.663, 7.275, 11.067], [1.944, 4.093, 11.122], [-4.935, 5.672, 11.256], [-3.582, 11.487, 11.393], [-4.342, 14.663, 11.527], [-1.759, 4.834, 11.658], [-0.843, 1.483, 11.625], [-2.405, 8.255, 11.744], [1.004, 9.259, 12.573], [-3.848, 4.028, 12.618], [-4.761, 7.695, 12.621], [-5.655, 10.62, 12.647], [0.046, 3.562, 12.704], [-1.704, 10.384, 12.716], [-2.536, 13.38, 12.705], [-7.531, 8.332, 12.726], [1.817, 5.875, 12.756], [-0.906, 6.763, 12.84], [-4.719, 12.787, 13.782], [2.756, 7.83, 13.822], [-3.784, 9.616, 13.839], [-3.113, 6.208, 13.873], [-2.121, 2.839, 13.878], [-0.54, 8.726, 14.438], [-6.348, 6.999, 14.475], [-7.206, 10.292, 14.484], [-1.33, 12.026, 14.534], [0.245, 5.343, 14.598], [-4.206, 7.752, 15.542], [-3.315, 4.351, 15.548], [1.634, 9.318, 15.542], [-5.024, 10.999, 15.558], [2.455, 5.984, 15.578], [-3.086, 13.329, 15.592], [-8.095, 8.315, 15.618], [-0.577, 3.288, 15.654], [-2.233, 10.006, 15.65], [-1.474, 6.755, 15.669], [-5.929, 9.008, 16.713], [1.583, 3.999, 16.725], [0.732, 7.313, 16.695], [-0.05, 10.664, 16.725], [-5.048, 5.71, 16.68], [-4.247, 14.808, 17.351], [-0.929, 1.476, 17.371], [-1.733, 4.852, 17.349], [-2.587, 8.195, 17.383], [-3.4, 11.504, 17.348], [-4.742, 7.533, 18.448], [-5.571, 10.825, 18.431], [1.887, 5.851, 18.437], [1.053, 9.111, 18.418], [-3.924, 4.227, 18.423], [-7.51, 8.494, 18.497], [-0.042, 3.501, 18.488], [-0.877, 6.838, 18.511], [-1.675, 10.191, 18.504], [-2.51, 13.516, 18.463], [-3.857, 9.537, 19.599], [-4.675, 12.846, 19.531], [2.786, 7.827, 19.59], [-2.235, 2.834, 19.527], [-3.054, 6.195, 19.616], [-6.328, 7.038, 20.234], [-7.171, 10.359, 20.211], [0.28, 5.336, 20.214], [-0.581, 8.654, 20.225], [-1.37, 11.998, 20.214]]}, "structure_relaxed_in_r2scan": {"lattice_angstrom": [[4.156, 8.311, 0.0], [-8.311, 8.311, 0.0], [-2.586, 2.116, 37.113]], "species": ["Rh", "Rh", "Rh", "Rh", "Rh", "Rh", "Rh", "Rh", "Rh", "Rh", "Ge", "Ge", "Ge", "Ge", "Ge", "Ge", "Ge", "Ge", "Ge", "Ge", "Rh", "Rh", "Rh", "Rh", "Rh", "Rh", "Rh", "Rh", "Rh", "Rh", "As", "As", "As", "In", "As", "As", "In", "In", "In", "In", "In", "Rh", "As", "As", "As", "As", "As", "In", "As", "Al", "Al", "Al", "Al", "Al", "Al", "As", "As", "As", "As", "As", "As", "In", "In", "In", "In", "In", "In", "As", "As", "As", "As", "As", "As", "Al", "Al", "Al", "Al", "Al", "Al", "As", "As", "As", "As", "As", "As", "In", "In", "In", "In", "In", "In", "As", "As", "As", "As", "As", "As", "Al", "Al", "Al", "Al", "Al", "Al", "As", "As", "As", "As", "As", "As", "In", "In", "In", "In", "In", "In", "As", "As", "As", "As", "As", "Al", "Al", "As", "As", "Al", "As", "As", "Al", "Al", "As", "As", "As", "Rh", "Rh", "Rh", "Rh", "Rh", "Rh", "Rh", "Rh", "Rh", "Rh", "Ge", "Ge", "Ge", "Ge", "Ge", "Ge", "Ge", "Ge", "Ge", "Ge", "Rh", "Rh", "Rh", "Rh", "Rh", "Rh", "Rh", "Rh", "Rh", "Rh", "Ge", "Ge", "Ge", "Ge", "Ge", "Ge", "Ge", "Ge", "Ge", "Ge", "Rh", "Rh", "Rh", "Rh", "Rh", "Rh", "Rh", "Rh", "Rh", "Rh", "Ge", "Ge", "Ge", "Ge", "Ge", "Ge", "Ge", "Ge", "Ge", "Ge"], "cartesian_positions_angstrom": [[-3.219, 12.149, -15.843], [-4.156, 15.591, -15.852], [-2.45, 8.977, -15.82], [-5.482, 6.305, -15.763], [-6.318, 9.53, -15.771], [-0.776, 2.189, -15.817], [-0.459, 11.162, -15.804], [0.316, 7.94, -15.722], [-1.575, 5.588, -15.715], [1.17, 4.531, -15.73], [-4.219, 10.248, -14.659], [2.487, 8.528, -14.557], [-3.264, 6.988, -14.637], [-2.498, 3.556, -14.696], [-4.942, 13.448, -14.69], [-6.724, 7.638, -14.094], [-1.543, 12.827, -14.119], [-0.824, 9.387, -14.039], [0.859, 2.698, -14.057], [0.088, 6.093, -14.008], [-3.545, 12.057, -13.004], [-3.026, 9.022, -12.875], [-4.883, 6.657, -12.827], [-5.837, 9.571, -12.863], [-4.658, 15.138, -12.975], [-0.041, 11.368, -12.936], [0.848, 8.074, -12.791], [-1.341, 2.161, -12.91], [1.688, 4.66, -12.798], [-2.306, 5.365, -12.803], [-1.389, 7.535, -11.895], [-0.491, 4.189, -11.905], [-8.063, 8.863, -12.012], [-2.84, 14.116, -11.23], [-4.172, 4.858, -11.296], [-4.599, 8.351, -11.146], [-2.05, 10.698, -10.97], [-5.115, 11.604, -10.998], [1.241, 9.931, -10.85], [1.966, 6.498, -10.727], [-2.088, 6.356, -9.664], [0.678, 2.489, -10.815], [-4.184, 14.526, -8.869], [-3.711, 10.411, -8.491], [-4.419, 6.277, -8.551], [-0.226, 10.376, -8.725], [0.242, 6.166, -8.589], [-6.255, 10.142, -8.651], [-0.524, 2.083, -8.602], [0.007, 12.482, -7.303], [-4.06, 8.247, -7.15], [-4.071, 12.58, -7.284], [-0.061, -0.09, -7.358], [-0.021, 4.129, -7.215], [0.019, 8.301, -7.316], [-2.041, 12.483, -5.887], [-6.258, 8.316, -5.941], [-6.188, 12.451, -5.938], [2.078, 8.303, -5.919], [-2.098, 4.156, -5.893], [-1.991, 8.302, -5.862], [-2.078, 10.389, -4.298], [-6.233, 6.233, -4.298], [-6.233, 10.389, -4.298], [2.078, 6.233, -4.298], [2.078, 10.389, -4.298], [-2.078, 6.233, -4.298], [0.0, 10.389, -2.695], [-4.156, 6.233, -2.695], [-4.156, 10.389, -2.695], [-4.156, 14.545, -2.695], [0.0, 2.078, -2.695], [0.0, 6.233, -2.695], [0.0, 12.467, -1.348], [-4.156, 8.311, -1.348], [-4.156, 12.467, -1.348], [0.0, 0.0, -1.348], [0.0, 4.156, -1.348], [0.0, 8.311, -1.348], [-2.078, 12.467, 0.0], [-6.233, 8.311, 0.0], [-6.233, 12.467, 0.0], [2.078, 8.311, 0.0], [-2.078, 4.156, 0.0], [-2.078, 8.311, 0.0], [-2.078, 10.389, 1.603], [-6.233, 6.233, 1.603], [-6.233, 10.389, 1.603], [2.078, 6.233, 1.603], [2.078, 10.389, 1.603], [-2.078, 6.233, 1.603], [0.0, 10.389, 3.206], [-4.156, 6.233, 3.206], [-4.156, 10.389, 3.206], [-4.156, 14.545, 3.206], [0.0, 2.078, 3.206], [0.0, 6.233, 3.206], [0.0, 12.467, 4.554], [-4.156, 8.311, 4.554], [-4.156, 12.467, 4.554], [0.0, 0.0, 4.554], [0.0, 4.156, 4.554], [0.0, 8.311, 4.554], [-2.068, 12.465, 5.878], [-6.233, 8.341, 5.963], [-6.238, 12.413, 5.926], [2.075, 8.336, 5.863], [-2.077, 4.053, 5.892], [-2.086, 8.383, 5.887], [-2.011, 6.215, 7.322], [2.178, 6.242, 7.428], [1.427, 10.325, 7.526], [-1.48, 10.434, 7.508], [-2.23, 14.524, 7.513], [-6.17, 10.391, 7.678], [0.048, 6.346, 8.908], [-4.176, 6.097, 8.954], [-3.71, 10.559, 9.016], [-0.448, 1.905, 9.015], [-4.221, 14.37, 9.162], [-3.918, 8.306, 9.884], [-0.197, 4.12, 9.916], [-0.175, 10.651, 10.925], [-6.132, 8.985, 10.928], [0.655, 7.276, 11.085], [1.988, 4.128, 11.088], [-4.936, 5.671, 11.28], [-3.517, 11.472, 11.4], [-4.334, 14.698, 11.562], [-1.836, 4.829, 11.593], [-0.845, 1.51, 11.602], [-2.413, 8.227, 11.764], [1.027, 9.28, 12.556], [-3.881, 4.014, 12.66], [-4.794, 7.711, 12.62], [-5.642, 10.656, 12.613], [-0.009, 3.625, 12.69], [-1.69, 10.35, 12.755], [-2.524, 13.394, 12.741], [-7.534, 8.382, 12.728], [1.832, 5.858, 12.761], [-0.925, 6.684, 12.832], [-4.728, 12.808, 13.806], [2.762, 7.841, 13.788], [-3.774, 9.618, 13.833], [-3.147, 6.204, 13.892], [-2.101, 2.861, 13.87], [-0.515, 8.692, 14.402], [-6.37, 7.042, 14.488], [-7.18, 10.325, 14.466], [-1.355, 11.996, 14.588], [0.235, 5.354, 14.638], [-4.239, 7.781, 15.544], [-3.304, 4.315, 15.569], [1.625, 9.336, 15.53], [-4.99, 10.981, 15.553], [2.424, 6.079, 15.586], [-3.089, 13.362, 15.581], [-8.105, 8.368, 15.623], [-0.548, 3.263, 15.665], [-2.21, 9.93, 15.67], [-1.506, 6.793, 15.678], [-5.962, 9.011, 16.716], [1.617, 4.031, 16.692], [0.697, 7.354, 16.709], [-0.07, 10.652, 16.735], [-5.037, 5.715, 16.659], [-4.25, 14.838, 17.344], [-0.953, 1.494, 17.394], [-1.707, 4.872, 17.349], [-2.643, 8.185, 17.402], [-3.363, 11.513, 17.332], [-4.768, 7.532, 18.458], [-5.542, 10.81, 18.409], [1.894, 5.875, 18.428], [1.051, 9.132, 18.431], [-3.905, 4.226, 18.41], [-7.524, 8.505, 18.518], [-0.017, 3.518, 18.482], [-0.903, 6.885, 18.527], [-1.696, 10.161, 18.526], [-2.521, 13.538, 18.446], [-3.876, 9.514, 19.628], [-4.673, 12.846, 19.496], [2.766, 7.85, 19.607], [-2.209, 2.862, 19.523], [-3.056, 6.203, 19.608], [-6.354, 7.027, 20.27], [-7.156, 10.381, 20.192], [0.281, 5.351, 20.196], [-0.567, 8.677, 20.268], [-1.343, 12.006, 20.18]]}}], "notes_on_the_results": {"notes": ["in cell 4 the two interfaces together are rich in the semiconductor's anions, as the search could choose among a face's endings and add atoms; a real contact with fewer to draw on could have another barrier", "in 1 of its 4 cells the two crystals have mixed, so the interface isn't abrupt: the barrier there is that of the mixed layer found, and not of the contact's own crystal and face, and the interface energy includes the heat of that reaction, as far as this thin cell and short search let it go", "the search could add or remove atoms at the chemical potentials given, as if from a reservoir, and the interface energy includes what that gained; had the two crystals been their only source, with pure elements left over or the alloy's proportions shifted, the same cells would give 1.44 J/m², or less if those elements reacted in turn", "the learned potential has this contact's own cell up to 4% from r²SCAN's, so its choice of cells, and the strain energy that the interface energy rests on, are less sure", "along (001) this ordered alloy is a stack of pure planes, and the search tried only three of each face's four endings, so which parent compound's layer meets the contact, and a surplus of up to a plane, may come from that limit or from only a slight preference"]}, "run_times": ["structure search with the learned potential PET-MAD, 5 runs (159 to 193 atoms): 950 to 1,254 s each on 16 vCPUs (AMD EPYC, Intel Xeon).", "r²SCAN relaxation in our DFT code, 2 runs (159 atoms): 308 to 1,071 s each on 16 vCPUs (Intel Xeon).", "r²SCAN single point in our DFT code (159 atoms): 772 s on 60 vCPUs (Intel Xeon).", "r²SCAN single point in our DFT code, 3 runs (159 to 193 atoms): 200 to 256 s each on 60 vCPUs (AMD EPYC, Intel Xeon).", "r²SCAN relaxation in our DFT code, 2 runs (192 to 193 atoms): 548 to 815 s each on 60 vCPUs (AMD EPYC)."]}